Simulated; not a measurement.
{"formula": "PdCrO4", "space_group": "Cmcm", "property": "band gap", "method": {"name": "HSE06, without phonons or spin–orbit coupling", "program": "dft", "known_error": "In our one test on a magnet of a 4d or 5d metal HSE06's gap was about 2 eV wider than the measured one, and in 44 magnetic insulators of 3d metals it missed by 0.7 eV on average."}, "notes": ["Whether the gap is direct is judged in the zone of the magnetic cell, which is twice as large as the crystal's primitive cell and folds its bands.", "The remaining notes are on the crystal's structure and ground state.", "r²SCAN can choose the wrong magnetic order, or give one to a crystal that really has none."], "caution": "The crystal's structure or ground state is in some doubt; see the notes after the results.", "values": {"band_gap_eV": 1.87, "gap_type": "indirect", "least_direct_gap_eV": 2.13}, "structure": {"cell": {"a": 5.599, "b": 8.401, "c": 6.603}, "sites": [["Pd", "4a", 0, 0, 0], ["Cr", "4c", 0, 0.3565, 0.25], ["O", "8f", 0, 0.2464, 0.0481], ["O", "8g", 0.2502, 0.4703, 0.25]], "relaxed_in": "r²SCAN", "starting_structure": "a calculated one from the Open Quantum Materials Database"}, "ground_state": {"method": "r²SCAN", "program": "dft", "energy_above_hull_meV_per_atom": 22, "band_gap_eV": 0.72, "magnetic_order": "antiferromagnetic"}, "notes_on_the_results": {"notes": ["The remaining notes are on the crystal's structure and ground state.", "In its magnetic order, a distortion shifts atoms by up to 0.02 Å, which is averaged out in the structure that is given."]}, "run_times": {"this_property": ["HSE06 single point with band energies (24 atoms, 24 k-points, bands at 6 k-points, spin-polarised): 1.8 min on 16 vCPUs (Intel Xeon)."]}}